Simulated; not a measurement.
{"formula": "Sr2MgSi2O7", "space_group": "P-42_1m", "property": "Seebeck coefficient against doping and temperature", "of": {"carriers": "electrons"}, "method": {"name": "Boltzmann equation at a constant relaxation time, on r²SCAN's bands with spin–orbit coupling", "program": "The DFT code and BoltzTraP2 26.3.1", "known_error": "In our only tests with gaps over 1 eV in r²SCAN, on three oxides and TiCoSb, whose gaps reach 2.2 eV, it fell short of all 14 measured coefficients, typically by a third. Our checks add no k-points between the lines that a note describes, so a value can occasionally be off by several times what they show, above all where many bands cross near an edge, as in a supercell."}, "notes": ["Each mass is that of one parabolic band with as many electrons and the same conductivity or Seebeck coefficient.", "The values without an axis are for grains of all orientations side by side.", "While one sign of carrier conducts, the coefficient depends on how the relaxation time changes with energy, and not on its length. The second set of values has scattering in proportion to the density of states, which in doped crystals missed measurements by more, nearly always falling short, and sometimes had the wrong sign.", "The highest power factor is sought among the dopings of 10¹⁷ to 10²¹ per cm³ that give the coefficient the carriers' own sign, and leave the Fermi level within 0.5 eV of the gap.", "Doping only moves the Fermi level in the static crystal's bands, which is crude at 10²¹ per cm³. Phonon drag and polarons are left out, and whether the crystal can be so doped or so heated isn't calculated.", "The remaining notes are on the crystal's structure and ground state.", "The gap in r²SCAN is typically 20 to 30% too narrow, by our tests."], "caution": "Some of these results are doubtful; see the notes after them.", "values": {"net_doping_per_cm3": [1e+18, 1e+19, 1e+20, 1e+21], "seebeck_coefficient_microvolt_per_K": {"300 K": [-394, -204, -64, null], "600 K": [-484, -289, -117, null], "900 K": [-537, -341, -158, null]}, "seebeck_coefficient_with_scattering_by_density_of_states_microvolt_per_K": {"300 K": [-349, -163, -40, null], "600 K": [-437, -243, -81, null], "900 K": [-488, -292, -116, null]}, "seebeck_coefficient_by_axis_microvolt_per_K": {"a": {"300 K": [-394, -204, -64, null], "600 K": [-484, -289, -117, null], "900 K": [-537, -341, -158, null]}, "c": {"300 K": [-393, -204, -64, null], "600 K": [-484, -288, -117, null], "900 K": [-537, -340, -158, null]}}, "conductivity_over_relaxation_time_1e18_per_ohm_m_s": {"300 K": [0.06, 0.6, 5.7, null], "600 K": [0.059, 0.58, 5.7, null], "900 K": [0.057, 0.57, 5.5, null]}, "conductivity_over_relaxation_time_by_axis_1e18_per_ohm_m_s": {"a": {"300 K": [0.062, 0.62, 5.9, null], "600 K": [0.06, 0.6, 5.8, null], "900 K": [0.059, 0.59, 5.7, null]}, "c": {"300 K": [0.057, 0.57, 5.4, null], "600 K": [0.055, 0.55, 5.3, null], "900 K": [0.054, 0.54, 5.2, null]}}, "fermi_level_above_the_conduction_band_bottom_eV": {"300 K": [-0.05, 0.02, 0.16, null], "600 K": [-0.16, -0.03, 0.15, null], "900 K": [-0.29, -0.11, 0.12, null]}, "conductivity_mass_in_electron_masses": {"300 K": [0.47, 0.47, 0.49, null], "600 K": [0.48, 0.48, 0.5, null], "900 K": [0.49, 0.5, 0.51, null]}, "seebeck_mass_in_electron_masses": {"300 K": [0.46, 0.46, 0.47, null], "600 K": [0.46, 0.46, 0.47, null], "900 K": [0.47, 0.47, 0.47, null]}, "highest_power_factor_over_relaxation_time_1e10_W_per_m_K2_s": {"300 K": 2.8, "600 K": 7.8, "900 K": 14}, "doping_at_that_power_factor_per_cm3": {"300 K": 3e+19, "600 K": 8e+19, "900 K": 1e+20}, "seebeck_coefficient_at_that_power_factor_microvolt_per_K": {"300 K": -132, "600 K": -134, "900 K": -135}, "gap_of_these_bands_eV": 5.26}, "structure": {"cell": {"a": 8.013, "c": 5.163}, "sites": [["Sr", "4e", 0.1653, 0.6653, 0.492], ["Mg", "2a", 0, 0, 0], ["Si", "4e", 0.3613, 0.8613, 0.0561], ["O", "2c", 0, 0.5, 0.8369], ["O", "4e", 0.3601, 0.8601, 0.7454], ["O", "8f", 0.0794, 0.1899, 0.8019]], "relaxed_in": "r²SCAN", "starting_structure": "a measured one from the Crystallography Open Database"}, "ground_state": {"method": "r²SCAN", "program": "dft", "energy_above_hull_meV_per_atom": 0, "magnetic_order": "none"}, "notes_on_the_results": {"notes": ["The bands have a gap of 5.26 eV, against a gap of 5.26 eV without spin–orbit coupling.", "Within 0.3 eV of their bottom, the conduction bands have minima at Γ (one valley).", "The sums count the calculated bands' states within 1.2 eV of the band edges, with BoltzTraP2's limit on the Fermi function's argument (fd._FD_XMAX) set to 60. For the second set, our script finds the mean squared velocity at each energy in bins of 0.005 meV, on up to eight randomly shifted k-meshes.", "BoltzTraP2 interpolated the bands from 320 k-points that symmetry leaves distinct, and misses further points near the edges by about 1 meV. The crystal's lattice planes lie up to 8.0 Å apart, so each k-point near a band edge was put on a line of 20 across the zone, at right angles to those planes. As a check, the sums were repeated with lines of half as many, with other random shifts. That changes the given tables of Seebeck coefficients and conductivities by 2% or less, with a coefficient's size taken as at least 86 μV/K and at most 500.", "A null Seebeck coefficient at one doping is where the Fermi level would lie over 0.5 eV beyond the gap, which wasn't calculated.", "The remaining notes are on the crystal's structure and ground state.", "Learned potentials relaxed some other structures of this formula and put them higher, and DFT didn't calculate them, so one may still be lower."]}, "run_times": {"this_property": ["r²SCAN+SOC single point with band energies, 5 runs (24 atoms, 24 k-points): from 22 s (bands at 5 k-points) to 7.2 min (bands at 130 k-points) on 16 vCPUs, summing to 14 min.", "BoltzTraP2, band interpolation and Boltzmann transport, 2 runs (24 atoms, 36 bands): 33 s (320 irreducible k-points) and 38 s (166 irreducible k-points) on 4 vCPUs (AMD EPYC).", "BoltzTraP2, band interpolation and search for valleys (24 atoms, 36 bands, 65 irreducible k-points): 3 s on 4 vCPUs (AMD EPYC).", "Together these used 3.7 vCPU-hours."]}}